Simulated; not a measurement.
{"formula": "C9H15NO7", "space_group": "Cc", "property": "effective masses", "method": {"name": "r²SCAN+rVV10 without spin–orbit coupling or phonons, as the bare bands' conductivity masses, averaged over each edge's carriers at 300 K", "program": "The DFT code and BoltzTraP2 26.3.1"}, "notes": ["A carrier's mass is the harmonic mean over directions.", "The distance to the next band is the least at one k-point, among the states within 0.1 eV of the edge.", "Coordinates of k are in the reciprocal axes of the conventional cell.", "The remaining notes are on the crystal's structure and ground state.", "The gap in r²SCAN+rVV10 is typically 20 to 30% too narrow, by our tests."], "caution": "Some of these results are doubtful; see the notes after them.", "values": {"electron_mass_mₑ": 3.3, "electron_masses_by_direction_mₑ": {"at 13° from the normal to the ab plane": 1.8, "at 13° from a": 3.6, "along b": 17}, "electron_density_of_states_mass_mₑ": 3.4, "effective_density_of_conduction_states_at_300_K_per_cm3": 1.6e+20, "conduction_bottom_at": "zone-boundary point k = (0, 1, 0)", "distance_to_the_next_conduction_band_eV": 0.12, "hole_mass_mₑ": 7.4, "hole_masses_by_direction_mₑ": {"at 17° from the normal to the ab plane": 4.4, "along b": 7.7, "at 17° from a": 21}, "hole_density_of_states_mass_mₑ": 10, "effective_density_of_valence_states_at_300_K_per_cm3": 8.4e+20, "valence_top_at": "near k = (0.45, 1, −0.24)", "distance_to_the_next_valence_band_eV": 0.0}, "structure": {"cell": {"a": 4.939, "b": 18.058, "c": 11.723, "beta": 93.11}, "sites": [["C", "4a", 0, 0.0685, 0], ["C", "4a", 0.0083, 0.1987, 0.6079], ["C", "4a", 0.0767, 0.1236, 0.0924], ["C", "4a", 0.2289, 0.0835, 0.1918], ["C", "4a", 0.2505, 0.1861, 0.0505], ["C", "4a", 0.2977, 0.1363, 0.2906], ["C", "4a", 0.3131, 0.2426, 0.1449], ["C", "4a", 0.4469, 0.2064, 0.2528], ["C", "4a", 0.4818, 0.0996, 0.3822], ["H", "4a", 0.0761, 0.4707, 0.2646], ["H", "4a", 0.1089, 0.0374, 0.2222], ["H", "4a", 0.1105, 0.1532, 0.3296], ["H", "4a", 0.1557, 0.3087, 0.7358], ["H", "4a", 0.1267, 0.27, 0.1688], ["H", "4a", 0.1512, 0.2135, 0.9765], ["H", "4a", 0.2343, 0.4, 0.1966], ["H", "4a", 0.2528, 0.4898, 0.9594], ["H", "4a", 0.3061, 0.1774, 0.5087], ["H", "4a", 0.3576, 0.1122, 0.8611], ["H", "4a", 0.4169, 0.0616, 0.1596], ["H", "4a", 0.3856, 0.3546, 0.6218], ["H", "4a", 0.4412, 0.1632, 0.0232], ["H", "4a", 0.3919, 0.088, 0.6745], ["H", "4a", 0.4569, 0.2469, 0.322], ["O", "4a", 0.0194, 0.3675, 0.3238], ["O", "4a", 0.0244, 0.1366, 0.6524], ["O", "4a", 0.1069, 0.0646, 0.9078], ["O", "4a", 0.1342, 0.4525, 0.8532], ["O", "4a", 0.1691, 0.2208, 0.5308], ["O", "4a", 0.3076, 0.4768, 0.5283], ["O", "4a", 0.4896, 0.1241, 0.4833], ["N", "4a", 0.0549, 0.417, 0.2328]], "relaxed_in": "r²SCAN+rVV10", "starting_structure": "a measured one from the Crystallography Open Database"}, "ground_state": {"method": "r²SCAN+rVV10", "program": "dft", "energy_above_hull_meV_per_atom": 170, "magnetic_order": "none"}, "notes_on_the_results": {"on_the_method": {"known_error": "We have no test on bands as narrow as its electrons' and holes', whose masses depend strongly on the functional, and whose real carriers often hop as small polarons."}}, "run_times": {"this_property": ["r²SCAN+rVV10 single point with band energies, 6 runs (64 atoms, 20 k-points): from 12 s (bands at 1 k-point) to 2.7 min (bands at 258 k-points) on 16 vCPUs (Intel Xeon), summing to 11 min.", "BoltzTraP2, band interpolation and Boltzmann transport (64 atoms, 10 bands, 525 irreducible k-points): 5 s on 4 vCPUs (AMD EPYC).", "Together these used 2.9 vCPU-hours."]}}